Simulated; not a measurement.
{"material": "amorphous Si₁O₁.₂₂N₀.₅₂ on Si", "family": "amorphous insulators on silicon, germanium and other cubic channels", "design": {"channel": "Si", "host": "Si", "guest": "Si", "share": 0.2, "nitrogen": 0.3}, "what": "one periodic stack of amorphous Si₁O₁.₂₂N₀.₅₂ and Si(001), with two interfaces", "formula": "N30O71Si138", "method": "A stack is periodic, with two abrupt interfaces on Si(001), and has no native oxide, interlayer, hydrogen or fixed charge. The insulator has just enough extra anions to take the electrons of the faces' cut bonds. The insulator was melted and quenched between the faces by the learned potential PET-MAD, with every mass set to 25 u, under restraints that keep the channel whole, its back bonds free of anions, the anions apart and the film unpolarised. Then r²SCAN relaxed it for up to about eight steps at one k-point, with the channel's inner planes held, and lined up the two sides by the potentials at their atoms. The insulator's edges are medians over 6 cells of the glass alone, which PET-MAD quenched and r²SCAN relaxed. They are from PBE0 with 1/ε∞ of exact exchange, in one snapshot of PET-MAD's zero-point and 300 K vibrations. The channel's edges are HSE06's at r²SCAN's lattice, with the valence edge raised as spin–orbit coupling raises r²SCAN's. The code is our DFT code, but for the channel's lattice and spin–orbit shift and the glass's ε∞, which are VASP's.", "check_against_measurements": {"summary": "This method failed its check, against internal photoemission from one group on 12 channels and photoemission from seven groups on silicon. Between channels, a change in the insulator's conduction edge over the channel's valence edge was 0.68 eV off (root mean square), where 0.5 was allowed and predicting no change gives 0.70. A change of insulator was 0.69 eV off for electrons, against 0.64, and 0.87 for holes, against 0.92. Without silica, both were about twice as far off as predicting no change. Against internal photoemission, the conduction edges of insulators other than silica lay 0.5 eV too low on silicon, on average, and 0.5 eV too high on germanium. Barriers for holes were 0.7 eV too high on average, and Al₂O₃'s and HfO₂'s on silicon 0.9 to 2.3 eV too high. Nine of the alloy channels weren't compared, SiGe among them. The channel's gap, which the barrier for electrons subtracts, is unchecked, as are the density, the permittivity and the bonds.", "properties": {}}, "caveats": ["The potential feels no long-range field, and it sets where the ions near the interface end up, and so the interface's dipole. Melting eight pairs again in r²SCAN moved their mean barriers by up to 0.7 eV, and the standard errors leave that out.", "A stack has a gap if r²SCAN gives it over 0.3 eV at its one k-point. The others are averaged in, and the mean is unsound if they are the majority.", "By our own rule, a cell is partly crystallised if its cations' strongest Bragg peak is over half a perfect crystal's. Glassy ones have 0.15 to 0.4 of it, and some lie between.", "The hybrid's gaps of these glasses can miss those of real films by about 2 eV either way. Silica's is 9.9 eV against a measured 8.9 (Afanas'ev and Stesmans, 2000)."], "against_photoemission": "This very pair wasn't compared. In the check's SiO₂ on Si, the insulator's conduction edge over the channel's valence edge is 0.11 eV below the median of 3 series of measurements (whose values span 0.2 eV), and the barrier for holes is 1.13 eV above the median of 5 series of measurements (whose values span 0.5 eV). Nitrogen moves the valence edge, and this design may miss by another amount.", "this_stack": {"electron_barrier_ev": 2.765, "hole_barrier_ev": 2.691, "r2scan_gap_at_one_k_point_ev": 0.376}, "mean_of_all_stacks": {"electron_barrier_ev": 2.329, "hole_barrier_ev": 3.129, "percent_with_a_gap": 60.0}, "partly_crystallised": false, "strongest_bragg_peak_of_the_cations": 0.178, "mean_atom_of_the_channel_faces": {"bonds_to_insulator_anions": 2.0, "bonds_to_insulator_cations": 0.188, "bonds_along_the_face": 0.0, "share_with_under_four_bonds": 0.125}, "largest_force_left_ev_angstrom": 0.072, "quench_ps": 13.8, "structure_from_learned_potential": {"lattice_angstrom": [[10.88, 0.0, 0.0], [0.0, 10.88, 0.0], [0.0, 0.0, 31.166]], "sites_fractional": [["Si", 0.0111, 0.0255, 0.4585], ["Si", 0.2191, 0.2157, 0.4363], ["Si", 0.0374, 0.5182, 0.4511], ["Si", 0.2528, 0.7759, 0.4267], ["Si", 0.5159, 0.0271, 0.4345], ["Si", 0.7303, 0.2299, 0.4281], ["Si", 0.5341, 0.5425, 0.4413], ["Si", 0.7439, 0.728, 0.4392], ["Si", 0.1158, 0.3687, 0.3936], ["Si", 0.3682, 0.1224, 0.3918], ["Si", 0.1194, 0.9038, 0.3906], ["Si", 0.3869, 0.6355, 0.3937], ["Si", 0.6264, 0.3918, 0.3946], ["Si", 0.8909, 0.1124, 0.3983], ["Si", 0.6283, 0.872, 0.3966], ["Si", 0.8935, 0.6214, 0.3971], ["Si", 0.9969, 0.2467, 0.3497], ["Si", 0.2544, 0.0017, 0.3456], ["Si", 0.0042, 0.7548, 0.3507], ["Si", 0.2509, 0.4976, 0.3517], ["Si", 0.4989, 0.2551, 0.351], ["Si", 0.7537, 0.9972, 0.352], ["Si", 0.5046, 0.7572, 0.3486], ["Si", 0.7597, 0.5072, 0.3506], ["Si", 0.125, 0.125, 0.3055], ["Si", 0.375, 0.375, 0.3055], ["Si", 0.125, 0.625, 0.3055], ["Si", 0.375, 0.875, 0.3055], ["Si", 0.625, 0.125, 0.3055], ["Si", 0.875, 0.375, 0.3055], ["Si", 0.625, 0.625, 0.3055], ["Si", 0.875, 0.875, 0.3055], ["Si", 0.0, 0.0, 0.2618], ["Si", 0.25, 0.25, 0.2618], ["Si", 0.0, 0.5, 0.2618], ["Si", 0.25, 0.75, 0.2618], ["Si", 0.5, 0.0, 0.2618], ["Si", 0.75, 0.25, 0.2618], ["Si", 0.5, 0.5, 0.2618], ["Si", 0.75, 0.75, 0.2618], ["Si", 0.125, 0.375, 0.2182], ["Si", 0.375, 0.125, 0.2182], ["Si", 0.125, 0.875, 0.2182], ["Si", 0.375, 0.625, 0.2182], ["Si", 0.625, 0.375, 0.2182], ["Si", 0.875, 0.125, 0.2182], ["Si", 0.625, 0.875, 0.2182], ["Si", 0.875, 0.625, 0.2182], ["Si", 0.0, 0.25, 0.1745], ["Si", 0.25, 0.0, 0.1745], ["Si", 0.0, 0.75, 0.1745], ["Si", 0.25, 0.5, 0.1745], ["Si", 0.5, 0.25, 0.1745], ["Si", 0.75, 0.0, 0.1745], ["Si", 0.5, 0.75, 0.1745], ["Si", 0.75, 0.5, 0.1745], ["Si", 0.125, 0.125, 0.1309], ["Si", 0.375, 0.375, 0.1309], ["Si", 0.125, 0.625, 0.1309], ["Si", 0.375, 0.875, 0.1309], ["Si", 0.625, 0.125, 0.1309], ["Si", 0.875, 0.375, 0.1309], ["Si", 0.625, 0.625, 0.1309], ["Si", 0.875, 0.875, 0.1309], ["Si", 0.0059, 0.9964, 0.0878], ["Si", 0.2485, 0.2512, 0.0843], ["Si", 0.9962, 0.4994, 0.0873], ["Si", 0.2504, 0.7484, 0.0872], ["Si", 0.5056, 0.9968, 0.0886], ["Si", 0.7474, 0.2539, 0.0868], ["Si", 0.4914, 0.4992, 0.0854], ["Si", 0.7453, 0.7536, 0.0881], ["Si", 0.1107, 0.3748, 0.0408], ["Si", 0.3872, 0.12, 0.0446], ["Si", 0.13, 0.8708, 0.0421], ["Si", 0.3589, 0.6205, 0.0404], ["Si", 0.6165, 0.3735, 0.0416], ["Si", 0.8745, 0.1201, 0.0483], ["Si", 0.6292, 0.8809, 0.0419], ["Si", 0.8601, 0.6184, 0.0464], ["Si", 0.9856, 0.2373, 0.0013], ["Si", 0.2982, 0.9625, 0.0048], ["Si", 0.9688, 0.7619, 0.0074], ["Si", 0.2202, 0.4967, 0.9913], ["Si", 0.5317, 0.2158, 0.9984], ["Si", 0.7824, 0.9912, 0.998], ["Si", 0.5006, 0.746, 0.0043], ["Si", 0.7054, 0.5297, 0.9998], ["Si", 0.0927, 0.4916, 0.8045], ["Si", 0.7749, 0.1784, 0.7535], ["O", 0.8886, 0.4229, 0.5604], ["O", 0.4744, 0.0761, 0.6951], ["N", 0.7395, 0.4839, 0.9465], ["N", 0.6257, 0.4299, 0.8377], ["N", 0.5658, 0.1833, 0.6296], ["Si", 0.4499, 0.9082, 0.7847], ["O", 0.5355, 0.9536, 0.5682], ["O", 0.9608, 0.4126, 0.4777], ["O", 0.6954, 0.8407, 0.7178], ["O", 0.3984, 0.0447, 0.8636], ["Si", 0.8391, 0.0419, 0.6219], ["O", 0.8711, 0.29, 0.9718], ["O", 0.6151, 0.1422, 0.4402], ["Si", 0.4136, 0.6412, 0.7863], ["Si", 0.2615, 0.344, 0.8668], ["N", 0.2257, 0.4768, 0.673], ["O", 0.6253, 0.0279, 0.8951], ["Si", 0.9489, 0.6193, 0.6755], ["Si", 0.5287, 0.8114, 0.5842], ["Si", 0.065, 0.9106, 0.5792], ["O", 0.5597, 0.6028, 0.8936], ["O", 0.2776, 0.4548, 0.5332], ["O", 0.8141, 0.0333, 0.7546], ["Si", 0.0485, 0.735, 0.7533], ["Si", 0.9229, 0.3375, 0.5198], ["O", 0.0829, 0.2783, 0.6782], ["N", 0.2391, 0.2604, 0.9148], ["O", 0.1454, 0.5101, 0.9449], ["O", 0.924, 0.1122, 0.6576], ["Si", 0.3324, 0.4036, 0.7555], ["Si", 0.7555, 0.672, 0.6105], ["Si", 0.1413, 0.1522, 0.5282], ["N", 0.5742, 0.9173, 0.8162], ["O", 0.4688, 0.0004, 0.4846], ["O", 0.4202, 0.3674, 0.5927], ["O", 0.5173, 0.3758, 0.6762], ["Si", 0.4084, 0.1445, 0.8247], ["N", 0.6339, 0.7687, 0.6233], ["Si", 0.5255, 0.9557, 0.8651], ["N", 0.1768, 0.8259, 0.7514], ["O", 0.9292, 0.0446, 0.5039], ["N", 0.3019, 0.2671, 0.7261], ["N", 0.139, 0.1181, 0.4728], ["Si", 0.6697, 0.2758, 0.844], ["Si", 0.8637, 0.4406, 0.7465], ["O", 0.996, 0.6202, 0.8856], ["O", 0.2178, 0.7629, 0.4779], ["N", 0.7057, 0.4286, 0.7478], ["O", 0.1979, 0.4132, 0.7788], ["O", 0.5634, 0.6216, 0.7792], ["N", 0.6608, 0.2001, 0.7161], ["Si", 0.498, 0.4963, 0.8643], ["Si", 0.2643, 0.76, 0.6237], ["N", 0.3905, 0.8479, 0.9805], ["O", 0.8617, 0.3288, 0.6407], ["Si", 0.5901, 0.3439, 0.7214], ["Si", 0.3654, 0.3333, 0.9363], ["O", 0.9831, 0.6958, 0.9612], ["N", 0.6491, 0.6207, 0.4678], ["N", 0.1312, 0.8957, 0.833], ["Si", 0.7999, 0.4064, 0.6018], ["O", 0.7766, 0.6703, 0.5581], ["O", 0.7769, 0.7117, 0.9112], ["O", 0.4714, 0.2422, 0.9514], ["N", 0.8436, 0.7308, 0.6538], ["O", 0.6959, 0.017, 0.5073], ["O", 0.5435, 0.2021, 0.8357], ["O", 0.4619, 0.8572, 0.8998], ["O", 0.1229, 0.0311, 0.5572], ["O", 0.2125, 0.8363, 0.913], ["O", 0.7466, 0.5292, 0.6227], ["O", 0.4284, 0.8608, 0.7344], ["Si", 0.0723, 0.7693, 0.4939], ["Si", 0.9266, 0.7242, 0.9138], ["Si", 0.2093, 0.8033, 0.8044], ["O", 0.3891, 0.7938, 0.5986], ["Si", 0.3559, 0.1116, 0.7266], ["O", 0.0124, 0.8749, 0.4637], ["N", 0.9516, 0.4632, 0.7874], ["N", 0.7799, 0.1217, 0.5786], ["O", 0.8111, 0.0331, 0.9472], ["Si", 0.6082, 0.1028, 0.6748], ["O", 0.3034, 0.3013, 0.4681], ["O", 0.5604, 0.7363, 0.5399], ["O", 0.643, 0.133, 0.9769], ["O", 0.0079, 0.555, 0.6323], ["O", 0.1133, 0.6512, 0.7973], ["O", 0.758, 0.2274, 0.8028], ["O", 0.0899, 0.1574, 0.9748], ["Si", 0.6017, 0.4763, 0.7851], ["Si", 0.0615, 0.494, 0.9007], ["N", 0.3634, 0.7788, 0.8066], ["N", 0.3908, 0.0636, 0.7781], ["O", 0.9495, 0.3959, 0.9055], ["O", 0.8875, 0.2672, 0.7273], ["O", 0.8778, 0.8755, 0.9997], ["O", 0.4392, 0.4924, 0.477], ["O", 0.0109, 0.6389, 0.483], ["Si", 0.7016, 0.1152, 0.9261], ["O", 0.315, 0.2446, 0.6465], ["Si", 0.7199, 0.8343, 0.6653], ["O", 0.678, 0.3462, 0.5811], ["O", 0.7757, 0.7911, 0.487], ["N", 0.9093, 0.7899, 0.7598], ["Si", 0.6415, 0.2039, 0.583], ["O", 0.2635, 0.2161, 0.5487], ["O", 0.8789, 0.5084, 0.7006], ["O", 0.3038, 0.2516, 0.8284], ["N", 0.3958, 0.4065, 0.8902], ["O", 0.2195, 0.6293, 0.604], ["N", 0.7179, 0.993, 0.6551], ["N", 0.1441, 0.4463, 0.8567], ["N", 0.7339, 0.2518, 0.8973], ["O", 0.553, 0.1741, 0.5421], ["N", 0.0716, 0.6475, 0.7088], ["Si", 0.8043, 0.8858, 0.7498], ["Si", 0.8077, 0.1017, 0.524], ["Si", 0.455, 0.2951, 0.6371], ["Si", 0.2851, 0.3509, 0.5697], ["O", 0.0311, 0.2499, 0.5369], ["Si", 0.5558, 0.0327, 0.5252], ["Si", 0.1741, 0.1301, 0.933], ["O", 0.1648, 0.3888, 0.5982], ["O", 0.9294, 0.94, 0.6], ["O", 0.2594, 0.0119, 0.7047], ["O", 0.3417, 0.4141, 0.979], ["Si", 0.3009, 0.4433, 0.483], ["Si", 0.2858, 0.8651, 0.7149], ["O", 0.1914, 0.5157, 0.4585], ["Si", 0.8218, 0.3589, 0.9284], ["Si", 0.67, 0.6183, 0.9277], ["O", 0.9696, 0.8576, 0.8993], ["O", 0.1586, 0.8633, 0.6157], ["Si", 0.1032, 0.9079, 0.8833], ["O", 0.1025, 0.0531, 0.8981], ["O", 0.8065, 0.2456, 0.5037], ["N", 0.4887, 0.3798, 0.7631], ["Si", 0.6886, 0.6996, 0.5161], ["N", 0.2851, 0.7461, 0.6774], ["O", 0.2838, 0.027, 0.9524], ["O", 0.4015, 0.5457, 0.8277], ["Si", 0.2263, 0.3172, 0.6811], ["Si", 0.233, 0.6113, 0.7036], ["N", 0.3332, 0.5695, 0.7442], ["Si", 0.3444, 0.8814, 0.9294], ["O", 0.055, 0.8021, 0.5437], ["Si", 0.1506, 0.5133, 0.6256], ["Si", 0.9399, 0.2502, 0.6751], ["N", 0.6087, 0.6502, 0.9781]]}, "structure_after_r2scan": {"lattice_angstrom": [[10.88, 0.0, 0.0], [0.0, 10.88, 0.0], [0.0, 0.0, 31.166]], "sites_fractional": [["Si", 0.0122, 0.0228, 0.4553], ["Si", 0.2218, 0.2164, 0.435], ["Si", 0.0366, 0.5149, 0.4475], ["Si", 0.2482, 0.771, 0.4264], ["Si", 0.5182, 0.0265, 0.4333], ["Si", 0.7269, 0.2314, 0.4272], ["Si", 0.5326, 0.5422, 0.4405], ["Si", 0.7445, 0.7293, 0.4377], ["Si", 0.1151, 0.3686, 0.3939], ["Si", 0.3695, 0.1221, 0.3912], ["Si", 0.1189, 0.9033, 0.3897], ["Si", 0.3881, 0.6363, 0.3929], ["Si", 0.6255, 0.3939, 0.3939], ["Si", 0.889, 0.1165, 0.3986], ["Si", 0.6298, 0.8726, 0.3957], ["Si", 0.8949, 0.6244, 0.3971], ["Si", 0.9974, 0.2467, 0.3494], ["Si", 0.2551, 0.001, 0.3452], ["Si", 0.0038, 0.7546, 0.3499], ["Si", 0.2499, 0.4968, 0.3514], ["Si", 0.5001, 0.255, 0.3505], ["Si", 0.7549, 0.9996, 0.3516], ["Si", 0.5054, 0.7583, 0.3479], ["Si", 0.7609, 0.5087, 0.3503], ["Si", 0.125, 0.125, 0.3055], ["Si", 0.375, 0.375, 0.3055], ["Si", 0.125, 0.625, 0.3055], ["Si", 0.375, 0.875, 0.3055], ["Si", 0.625, 0.125, 0.3055], ["Si", 0.875, 0.375, 0.3055], ["Si", 0.625, 0.625, 0.3055], ["Si", 0.875, 0.875, 0.3055], ["Si", 0.0, 0.0, 0.2618], ["Si", 0.25, 0.25, 0.2618], ["Si", 0.0, 0.5, 0.2618], ["Si", 0.25, 0.75, 0.2618], ["Si", 0.5, 0.0, 0.2618], ["Si", 0.75, 0.25, 0.2618], ["Si", 0.5, 0.5, 0.2618], ["Si", 0.75, 0.75, 0.2618], ["Si", 0.125, 0.375, 0.2182], ["Si", 0.375, 0.125, 0.2182], ["Si", 0.125, 0.875, 0.2182], ["Si", 0.375, 0.625, 0.2182], ["Si", 0.625, 0.375, 0.2182], ["Si", 0.875, 0.125, 0.2182], ["Si", 0.625, 0.875, 0.2182], ["Si", 0.875, 0.625, 0.2182], ["Si", 0.0, 0.25, 0.1745], ["Si", 0.25, 0.0, 0.1745], ["Si", 0.0, 0.75, 0.1745], ["Si", 0.25, 0.5, 0.1745], ["Si", 0.5, 0.25, 0.1745], ["Si", 0.75, 0.0, 0.1745], ["Si", 0.5, 0.75, 0.1745], ["Si", 0.75, 0.5, 0.1745], ["Si", 0.125, 0.125, 0.1309], ["Si", 0.375, 0.375, 0.1309], ["Si", 0.125, 0.625, 0.1309], ["Si", 0.375, 0.875, 0.1309], ["Si", 0.625, 0.125, 0.1309], ["Si", 0.875, 0.375, 0.1309], ["Si", 0.625, 0.625, 0.1309], ["Si", 0.875, 0.875, 0.1309], ["Si", 0.0046, 0.9969, 0.0877], ["Si", 0.2467, 0.253, 0.0845], ["Si", 0.9948, 0.5002, 0.0872], ["Si", 0.2494, 0.7492, 0.087], ["Si", 0.5049, 0.9977, 0.0883], ["Si", 0.7462, 0.2546, 0.0868], ["Si", 0.4893, 0.4998, 0.0854], ["Si", 0.7449, 0.7539, 0.0878], ["Si", 0.1075, 0.375, 0.0404], ["Si", 0.3839, 0.1217, 0.0446], ["Si", 0.1271, 0.871, 0.0416], ["Si", 0.3573, 0.6207, 0.0399], ["Si", 0.6146, 0.3746, 0.0413], ["Si", 0.8718, 0.12, 0.0481], ["Si", 0.627, 0.8807, 0.0414], ["Si", 0.8584, 0.6175, 0.0456], ["Si", 0.9829, 0.237, 0.0011], ["Si", 0.2952, 0.9634, 0.0051], ["Si", 0.9667, 0.7613, 0.0065], ["Si", 0.2174, 0.4946, 0.9906], ["Si", 0.5278, 0.2172, 0.9985], ["Si", 0.7806, 0.9903, 0.9982], ["Si", 0.4983, 0.7458, 0.0041], ["Si", 0.7036, 0.5296, 0.9991], ["Si", 0.0912, 0.49, 0.8033], ["Si", 0.7738, 0.1782, 0.752], ["O", 0.8867, 0.4197, 0.5584], ["O", 0.4753, 0.0748, 0.6945], ["N", 0.7365, 0.4826, 0.9458], ["N", 0.6237, 0.4268, 0.8366], ["N", 0.5644, 0.179, 0.6277], ["Si", 0.447, 0.9062, 0.7848], ["O", 0.5369, 0.9509, 0.5664], ["O", 0.9585, 0.4118, 0.4758], ["O", 0.6984, 0.8383, 0.7154], ["O", 0.3922, 0.0477, 0.8636], ["Si", 0.8397, 0.0408, 0.6201], ["O", 0.8695, 0.2904, 0.9714], ["O", 0.6135, 0.1443, 0.4406], ["Si", 0.4133, 0.6375, 0.7851], ["Si", 0.2593, 0.3426, 0.8657], ["N", 0.2262, 0.4749, 0.6715], ["O", 0.6142, 0.0264, 0.8977], ["Si", 0.9496, 0.6175, 0.6738], ["Si", 0.5297, 0.8091, 0.5823], ["Si", 0.0662, 0.9092, 0.5776], ["O", 0.5566, 0.6004, 0.8925], ["O", 0.2751, 0.454, 0.5318], ["O", 0.8123, 0.0327, 0.7527], ["Si", 0.05, 0.7331, 0.7512], ["Si", 0.9217, 0.336, 0.5174], ["O", 0.0823, 0.2774, 0.6764], ["N", 0.2358, 0.2579, 0.9136], ["O", 0.1411, 0.5077, 0.9442], ["O", 0.9231, 0.1113, 0.6563], ["Si", 0.3313, 0.4011, 0.7545], ["Si", 0.7566, 0.6699, 0.6085], ["Si", 0.1396, 0.1503, 0.5258], ["N", 0.567, 0.918, 0.8176], ["O", 0.4703, 0.9964, 0.4829], ["O", 0.4185, 0.3635, 0.591], ["O", 0.5168, 0.3723, 0.6743], ["Si", 0.4061, 0.1439, 0.8239], ["N", 0.6359, 0.7676, 0.621], ["Si", 0.517, 0.9559, 0.8661], ["N", 0.1787, 0.8226, 0.7506], ["O", 0.9312, 0.0439, 0.5018], ["N", 0.3009, 0.2649, 0.7249], ["N", 0.1396, 0.1179, 0.4704], ["Si", 0.6682, 0.2731, 0.843], ["Si", 0.8628, 0.4393, 0.7447], ["O", 0.9931, 0.6188, 0.8847], ["O", 0.216, 0.764, 0.4773], ["N", 0.705, 0.4256, 0.7465], ["O", 0.1959, 0.4127, 0.7772], ["O", 0.563, 0.6185, 0.7781], ["N", 0.6619, 0.1994, 0.714], ["Si", 0.4962, 0.4931, 0.8632], ["Si", 0.2659, 0.7582, 0.6225], ["N", 0.3864, 0.8482, 0.9808], ["O", 0.8605, 0.3276, 0.6392], ["Si", 0.5892, 0.3416, 0.7197], ["Si", 0.3623, 0.3305, 0.9353], ["O", 0.9796, 0.6965, 0.96], ["N", 0.6497, 0.621, 0.4657], ["N", 0.1339, 0.8896, 0.8332], ["Si", 0.7989, 0.4041, 0.5999], ["O", 0.7771, 0.6678, 0.5561], ["O", 0.7734, 0.7095, 0.9101], ["O", 0.4687, 0.2407, 0.951], ["N", 0.8448, 0.7285, 0.6516], ["O", 0.6972, 0.0147, 0.5056], ["O", 0.5423, 0.1992, 0.8347], ["O", 0.4506, 0.8555, 0.8991], ["O", 0.1233, 0.029, 0.555], ["O", 0.2034, 0.8337, 0.9148], ["O", 0.7462, 0.5274, 0.6207], ["O", 0.4285, 0.8595, 0.7343], ["Si", 0.0687, 0.766, 0.4929], ["Si", 0.9227, 0.7231, 0.9125], ["Si", 0.2088, 0.7966, 0.8039], ["O", 0.3911, 0.7907, 0.5975], ["Si", 0.3555, 0.1093, 0.7256], ["O", 0.0096, 0.8717, 0.4628], ["N", 0.9504, 0.4634, 0.7856], ["N", 0.7808, 0.1198, 0.5766], ["O", 0.8056, 0.0311, 0.9471], ["Si", 0.6082, 0.1008, 0.6732], ["O", 0.3054, 0.3041, 0.4663], ["O", 0.5606, 0.7334, 0.538], ["O", 0.6413, 0.1353, 0.9778], ["O", 0.0085, 0.5514, 0.6309], ["O", 0.1134, 0.6498, 0.796], ["O", 0.7568, 0.2253, 0.8016], ["O", 0.0851, 0.1564, 0.9739], ["Si", 0.6007, 0.4731, 0.7839], ["Si", 0.0582, 0.4922, 0.8996], ["N", 0.363, 0.7737, 0.8056], ["N", 0.3887, 0.0618, 0.7774], ["O", 0.9458, 0.3943, 0.9042], ["O", 0.8873, 0.2675, 0.7258], ["O", 0.8758, 0.8749, 0.9985], ["O", 0.4398, 0.495, 0.4773], ["O", 0.0114, 0.6352, 0.4816], ["Si", 0.696, 0.1147, 0.9266], ["O", 0.3144, 0.2415, 0.6454], ["Si", 0.7217, 0.8327, 0.6629], ["O", 0.6762, 0.3438, 0.58], ["O", 0.7752, 0.791, 0.4857], ["N", 0.9117, 0.7897, 0.7582], ["Si", 0.6414, 0.2008, 0.5812], ["O", 0.2621, 0.2144, 0.5463], ["O", 0.8778, 0.5082, 0.6991], ["O", 0.303, 0.253, 0.8269], ["N", 0.3931, 0.4048, 0.8895], ["O", 0.2208, 0.6273, 0.6031], ["N", 0.718, 0.9912, 0.6529], ["N", 0.1419, 0.4452, 0.8557], ["N", 0.7307, 0.2494, 0.8969], ["O", 0.5535, 0.1717, 0.54], ["N", 0.0726, 0.6454, 0.707], ["Si", 0.8075, 0.8853, 0.7471], ["Si", 0.8094, 0.0995, 0.5218], ["Si", 0.4542, 0.2912, 0.6353], ["Si", 0.2837, 0.3486, 0.5676], ["O", 0.0301, 0.2489, 0.5348], ["Si", 0.5573, 0.0302, 0.5234], ["Si", 0.1693, 0.1285, 0.9321], ["O", 0.1647, 0.3863, 0.5968], ["O", 0.9319, 0.9395, 0.599], ["O", 0.2605, 0.0092, 0.7032], ["O", 0.3378, 0.4119, 0.9777], ["Si", 0.3007, 0.4458, 0.4817], ["Si", 0.2868, 0.863, 0.714], ["O", 0.1934, 0.5198, 0.4569], ["Si", 0.8189, 0.3574, 0.9277], ["Si", 0.6665, 0.6166, 0.9269], ["O", 0.9635, 0.8564, 0.897], ["O", 0.1618, 0.8623, 0.6136], ["Si", 0.0994, 0.9049, 0.8828], ["O", 0.0984, 0.0504, 0.8974], ["O", 0.8052, 0.2438, 0.5012], ["N", 0.4882, 0.3777, 0.7612], ["Si", 0.6889, 0.6972, 0.5143], ["N", 0.2858, 0.7451, 0.6763], ["O", 0.2786, 0.0258, 0.9523], ["O", 0.4005, 0.5402, 0.826], ["Si", 0.2262, 0.3153, 0.6797], ["Si", 0.2342, 0.6094, 0.7022], ["N", 0.3333, 0.5666, 0.7429], ["Si", 0.3362, 0.8795, 0.93], ["O", 0.0534, 0.7996, 0.5428], ["Si", 0.1513, 0.511, 0.6241], ["Si", 0.9393, 0.2493, 0.6735], ["N", 0.6062, 0.6495, 0.9773]]}, "definitions": "The barrier for holes is the channel's valence edge less the insulator's, and that for electrons is the insulator's conduction edge less the channel's. By our own rule, the glass's valence edge passes over one filled level for every 20 anions, which in oxides usually puts it 0.2 to 0.7 eV under the highest, and with nitrogen can put it further. Its conduction edge passes over up to as many empty levels that are spread over fewer than ten atoms.", "run_times": ["r²SCAN and HSE06 on the channel's crystal in our DFT code (8 atoms): 26 s on 16 vCPUs (Intel Xeon).", "melt, quench and vibrations of the glass with PET-MAD, 6 runs (118 atoms): 2,823 to 2,901 s each on 4 vCPUs (AMD EPYC).", "r²SCAN relaxation of the glass in our DFT code, 6 runs (118 atoms): 81 to 374 s each on 16 vCPUs (AMD EPYC, Intel Xeon).", "levels of the glass in our DFT code, once with HSE06 and twice with dielectric-dependent PBE0, 6 runs (118 atoms): 159 to 203 s each on 16 vCPUs (AMD EPYC).", "melt and quench of the insulator on the channel with PET-MAD, 10 runs (239 atoms): 878 to 1,660 s each on 16 vCPUs (AMD EPYC).", "r²SCAN relaxation of the stack in our DFT code, 10 runs (239 atoms): 88 to 274 s each on 16 vCPUs (AMD EPYC, Intel Xeon)."]}